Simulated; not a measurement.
{"formula": "C3H8N2S2", "space_group": "P2_1/c", "property": "refractive index and optical absorption", "method": {"name": "r²SCAN+rVV10 by independent particles, moved to HSE06's gap, without excitons, local fields, phonons or spin–orbit coupling", "program": "dft", "known_error": "In our tests on three crystals of molecules or rare-gas atoms the refractive index was 6 to 9% too high, partly because their relaxed cells are denser than the measured ones."}, "notes": ["Local fields, which are strong in a molecule or a molecular ion, would lower the index most along its bonds, and can halve the birefringence.", "The onsets rest on HSE06's gap, which is too narrow in such crystals, and leave out excitons, which lower a real edge and so take back much of that error, or reverse it. In our two tests, that gap lay 0.3 and 0.4 eV above the measured edge of absorption.", "Coordinates of k are in the reciprocal axes of the conventional cell.", "The remaining notes are on the crystal's structure and ground state.", "In a crystal of molecules, the gap in r²SCAN+rVV10 was typically 35 to 45% narrower than by G₀W₀ in our tests."], "structure": {"cell": {"a": 6.983, "b": 10.121, "c": 8.439, "beta": 91.81}, "sites": [["C", "4e", 0.1187, 0.1198, 0.3676], ["C", "4e", 0.1531, 0.6341, 0.3314], ["C", "4e", 0.3259, 0.1057, 0.3228], ["H", "4e", 0.0113, 0.215, 0.7451], ["H", "4e", 0.0579, 0.0229, 0.391], ["H", "4e", 0.1134, 0.1786, 0.4761], ["H", "4e", 0.2742, 0.0218, 0.0949], ["H", "4e", 0.3067, 0.5887, 0.7445], ["H", "4e", 0.3854, 0.1974, 0.2776], ["H", "4e", 0.4119, 0.076, 0.427], ["H", "4e", 0.4931, 0.5077, 0.6734], ["N", "4e", 0, 0.6845, 0.2532], ["N", "4e", 0.3488, 0.0021, 0.2005], ["S", "4e", 0.1944, 0.0335, 0.8289], ["S", "4e", 0.3006, 0.7405, 0.4343]], "relaxed_in": "r²SCAN+rVV10", "starting_structure": "a measured one from the Crystallography Open Database"}, "values": {"refractive_index_at_long_wavelengths": 1.86, "electronic_permittivity": 3.45, "refractive_index_at_589_nm": 1.91, "refractive_index_at_589_nm_by_polarisation": {"at 35° from c": 1.71, "at 36° from a": 1.99, "along b": 2.02}, "birefringence_at_long_wavelengths": 0.265, "birefringence_at_589_nm": 0.309, "abbe_number": 22, "onset_of_direct_absorption_at_1_per_μm_eV": 4.17, "onset_above_band_gap_eV": 0.34, "onset_of_direct_absorption_at_10_per_μm_eV": 4.38, "direct_absorption_at_589_nm_per_μm": 0, "efficiency_of_an_ideal_solar_cell_0.5_μm_thick_by_direct_absorption_percent": 0.0}, "ground_state": {"method": "r²SCAN+rVV10", "program": "dft", "energy_above_hull_meV_per_atom": 107, "magnetic_order": "none"}, "notes_on_the_results": {"notes": ["Every transition is moved up by 0.83 eV, which makes the least direct gap 3.92 eV, as in HSE06. The band gap in HSE06 is 3.84 eV, and without phonons nothing is absorbed between the two.", "The transition across r²SCAN+rVV10's least direct gap, at the zone-boundary point k = (0.5, 0, 0), is forbidden or nearly so: its Kane energy 2|p|²/m is under 0.01 eV. The first transition at that point whose mean Kane energy is 1 eV or more lies 0.41 eV higher.", "Some polarisation reaches 1 per μm at 4.14 eV, and at 4.29 eV all of them do, a spread of 0.15 eV. The first polarisation lies along b and the last at 36° from c, 90° apart.", "Up to 11 eV, the mean ε₂, smoothed by 0.1 eV, has peaks of 4.2 at 5.0 eV, 0.86 at 6.2 eV, 3.1 at 7.9 eV and 4.4 at 9.6 eV."]}, "run_times": {"this_property": ["HSE06 single point with band energies (60 atoms, 20 k-points, bands at 6 k-points): 26 s on 32 vCPUs (AMD EPYC).", "r²SCAN+rVV10 single point with independent-particle optics (60 atoms, 36 k-points, 229 bands, k·p interpolation between the k-points): 41 s on 16 vCPUs (AMD EPYC).", "r²SCAN+rVV10 single point with independent-particle optics (60 atoms, 36 k-points, 1 k-point for the optics, 84 empty bands): 27 s on 16 vCPUs (AMD EPYC).", "Together these used 32 vCPU-minutes."]}}